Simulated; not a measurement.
{"formula": "C6H4ClN3", "space_group": "Fdd2", "property": "relaxed structure and formation energy", "method": {"name": "r²SCAN+rVV10", "program": "dft", "known_error": "On molecular and organic crystals with hydrogen in our tests, none with a Hubbard U, it put 14 formation energies 0.1 eV per atom below their measured enthalpies, and made volumes 5% too small, on average. Its competing phases and elements may have used any of our builds. Put on one zero, their energies agreed within 0.13 meV per atom in nine of ten, but about one magnetic run in fifty ended in another state."}, "notes": ["The hull is built from a list of measured and predicted phases of these elements, in the same method. Most of those were relaxed by a learned potential and then loosely by DFT, which in a few left the potential's cell as it was.", "The formation energy leaves out zero-point energy, which matters with so much hydrogen.", "The cohesive energy is relative to free atoms, and not to free molecules.", "An organic compound can lie far above the hull and still keep, since its bonds change only over high barriers.", "The groups are judged by their atoms' distances, and leave out bonds to metals.", "A label such as C1 counts that element's sites, in the structure's order.", "The formation energy is relative to graphite, H₂ molecules, N₂ molecules and Cl₂ molecules.", "In a crystal of molecules, the gap in r²SCAN+rVV10 was typically 35 to 45% narrower than by G₀W₀ in our tests."], "structure": {"cell": {"a": 14.272, "b": 22.187, "c": 7.869}, "sites": [["C", "16b", 0.017, 0.1281, 0], ["C", "16b", 0.0323, 0.1895, 0.9671], ["C", "16b", 0.0723, 0.4144, 0.0909], ["C", "16b", 0.0802, 0.0832, 0.9542], ["C", "16b", 0.0892, 0.3528, 0.1245], ["C", "16b", 0.1145, 0.2086, 0.8863], ["H", "16b", 0.0081, 0.4268, 0.0261], ["H", "16b", 0.0368, 0.32, 0.0881], ["H", "16b", 0.0675, 0.0361, 0.9806], ["H", "16b", 0.1234, 0.5057, 0.1084], ["N", "16b", 0.044, 0.2789, 0.525], ["N", "16b", 0.0683, 0.3721, 0.5771], ["N", "16b", 0.1041, 0.3162, 0.591], ["Cl", "16b", 0.1264, 0.4329, 0.6553]], "relaxed_in": "r²SCAN+rVV10", "before_relaxation": {"source": "a measured one from the Crystallography Open Database", "space_group": "Fdd2", "cell": {"a": 14.264, "b": 22.802, "c": 8.226}, "sites": [["C", "16b", 0.0225, 0.1287, 0], ["C", "16b", 0.0349, 0.188, 0.9695], ["C", "16b", 0.0718, 0.4153, 0.0899], ["C", "16b", 0.0857, 0.0858, 0.953], ["C", "16b", 0.0867, 0.3562, 0.1226], ["C", "16b", 0.1151, 0.2074, 0.8868], ["H", "16b", 0.0178, 0.4265, 0.0349], ["H", "16b", 0.0419, 0.3292, 0.0883], ["H", "16b", 0.0762, 0.0462, 0.9744], ["H", "16b", 0.1249, 0.4969, 0.1148], ["N", "16b", 0.0407, 0.2815, 0.53], ["N", "16b", 0.0611, 0.3727, 0.5797], ["N", "16b", 0.0987, 0.3187, 0.5967], ["Cl", "16b", 0.1175, 0.4321, 0.653]]}}, "values": {"formation_energy_eV_per_atom": 0.156, "energy_above_hull_meV_per_atom": 465, "cohesive_energy_eV_per_atom": 4.94, "band_gap_eV": 3.32, "gap_is_direct": false, "least_direct_gap_eV": 3.36, "density_g_per_cm3": 1.64, "volume_Å3_per_atom": 11.12, "magnetic_order": "none", "covalent_groups_of_non_metals_per_formula_unit": {"C6H4ClN3": 1}, "dimensions_of_bonding": 0, "is_polar": true, "nearest_neighbours_Å": {"C–H": 1.08, "N–N": 1.3, "C–N": 1.36, "N–Cl": 1.7}, "neighbours": {"C1 and C2": "1 N at 1.36 to 1.37 Å and 2 C at 1.39 to 1.40 Å", "C3, C4, C5 and C6": "1 H at 1.08 Å and 2 C at 1.38 to 1.41 Å (C–C–C 116 to 122°)", "H1, H2, H3 and H4": "1 C at 1.08 Å", "N1": "1 N at 1.30 Å and 1 C at 1.37 Å (N–N–C 109°)", "N2": "1 N at 1.35 Å, 1 C at 1.36 Å (N–N–C 112°) and 1 Cl at 1.70 Å", "N3": "2 N at 1.30 and 1.35 Å (108° apart)", "Cl": "1 N at 1.70 Å"}, "lowest_mixture_of_other_formulas": [{"formula": "NH4Cl", "space_group": "P-43m", "share_of_atoms": 0.429, "formation_energy_eV_per_atom": -0.706, "structure_is_from": "the Materials Project"}, {"formula": "C", "share_of_atoms": 0.429}, {"formula": "N2", "space_group": "P4_2/mnm", "share_of_atoms": 0.143, "formation_energy_eV_per_atom": -0.047, "structure_is_from": "the Materials Project"}], "energy_above_that_mixture_meV_per_atom": 465}, "measured": ["The calculation began from the structure of COD 2237066 (doi:10.1107/S1600536812044820).", "Measured: volume 11.94 Å³/atom (293 K, diffraction)."], "notes_on_the_results": {"notes": ["DFT reaches this structure both by itself and after a learned potential has taken the relaxation's first steps. No distortion of lower symmetry was looked for, except any that an order of spins or orbitals brings, so the crystal may be unstable against one.", "Its volume ends 7% smaller than in the measured structure from which it began. The calculation leaves out thermal and zero-point expansion.", "The strongest bonds, judged by their lengths, form separate C₆H₄N₃Cl groups, and the shortest contact between those is H–H at 2.49 Å. Between atoms other than H it is N–Cl at 2.59 Å.", "Another structure of this formula, in space group P2_1/c, made of separate C₆H₄N₃Cl molecules whose atoms are bonded differently, lies 159 meV per atom below the crystal. That structure has a formation energy of −0.003 eV per atom and 11.1 Å³ per atom, and is listed with 56 atoms in its primitive cell. On its own mesh of k-points, that structure's gap is 2.9 eV in r²SCAN+rVV10.", "The relaxed crystal is itself among the listed phases, and the Materials Project or the COD lists a sample in its space group.", "No moments survive from a start with parallel spins.", "The band gap is indirect, from Γ to a point near k = (0.79, 0, 0). The least direct gap lies at Γ. Here k is in the reciprocal axes of the conventional cell."]}, "run_times": {"relaxation_and_ground_state": ["The learned potential PET-MAD, first guess at the structure, which DFT may not use (56 atoms): 40 s on 4 vCPUs (AMD EPYC).", "r²SCAN+rVV10 single point, 2 runs (56 atoms, spin-polarised): 8 s (12 k-points) and 29 s (16 k-points) on 16 vCPUs.", "r²SCAN+rVV10 relaxation, 5 runs (56 atoms): from 12 s (12 k-points, 8 steps) to 50 s (12 k-points, 11 steps) on 16 vCPUs, summing to 2.4 min.", "r²SCAN+rVV10 single point with band energies, 3 runs (56 atoms, 15 k-points): from 21 s (bands at 8 k-points) to 34 s (bands at 29 k-points) on 16 vCPUs (Intel Xeon), summing to 85 s.", "Together these used 74 vCPU-minutes."]}}